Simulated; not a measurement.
{"formula": "Ba3Pd4In4", "space_group": "Immm", "property": "electric field gradients and quadrupole couplings", "method": {"name": "r²SCAN", "program": "our DFT code", "known_error": "In our tests on 74 crystals, 83 quadrupole couplings of various elements lay typically 10% from the measured ones, and within 25% four times in five, though small ones can be far off."}, "notes": ["The gradients are for atoms at rest. Vzz is the tensor's principal value of largest size. A coupling is the size of eQVzz/h, for the isotope's tabulated quadrupole moment Q (Stone, IAEA, INDC(NDS)-0833, 2021). A site's number counts its element's sites in the structure's order.", "Spin–orbit coupling is left out, which can move the gradients at and beside In. In our tests it moved some heavy elements' by next to nothing, and Bi's in Bi₂Se₃ by over half."], "caution": "Some of these results are doubtful; see the notes after them.", "values": {"sites": {"Ba1": {"Vzz_1e21_V_per_m2": -2.4, "asymmetry": 0.71, "isotope": "137Ba", "quadrupole_coupling_size_MHz": 13.7, "highest_NQR_line_MHz": 7.41}, "Ba2": {"Vzz_1e21_V_per_m2": -9.39, "asymmetry": 0.86, "isotope": "137Ba", "quadrupole_coupling_size_MHz": 53.6, "highest_NQR_line_MHz": 29.9}, "Pd1": {"Vzz_1e21_V_per_m2": -16.3, "asymmetry": 0.4, "isotope": "105Pd", "quadrupole_coupling_size_MHz": 260, "highest_NQR_line_MHz": 75.8}, "Pd2": {"Vzz_1e21_V_per_m2": 7.95, "asymmetry": 0.34, "isotope": "105Pd", "quadrupole_coupling_size_MHz": 127, "highest_NQR_line_MHz": 37.2}, "In": {"Vzz_1e21_V_per_m2": -7.97, "asymmetry": 0.14, "Vzz_axis": "at 22° to its shortest bond (to Pd)", "isotope": "115In", "quadrupole_coupling_size_MHz": 149, "highest_NQR_line_MHz": 24.7}}}, "structure": {"cell": {"a": 4.456, "b": 8.268, "c": 15.334}, "sites": [["Ba", "2a", 0, 0, 0], ["Ba", "4j", 0.5, 0, 0.3849], ["Pd", "4h", 0, 0.2236, 0.5], ["Pd", "4i", 0, 0, 0.2221], ["In", "8l", 0, 0.3067, 0.3224]], "relaxed_in": "r²SCAN", "starting_structure": "a calculated one from the Alexandria database"}, "ground_state": {"method": "r²SCAN", "program": "our DFT code", "energy_above_hull_meV_per_atom": 6, "magnetic_order": "none"}, "notes_on_the_results": {"notes": ["Among the atoms of In, Vzz lies along 2 different directions.", "By Löwdin's projections, In's p orbital along the axis of Vzz holds 0.76 electrons, and the two across it 0.65 each on average. These counts move charge from anions to cations, so they compare only between sites with like neighbours, and to about 0.03 electron. In our tests an imbalance of under 0.2 electron followed the gradient poorly.", "The gradient at Pd1 and Pd2 is what is left of large parts that cancel. In our repeats of gradients over 0.3 × 10²¹ V/m² that passed our other checks, our DFT code's and VASP's sizes differed by over a quarter at 3 of 36 sites of Pd and 12 of 55 of Pt.", "At Ba1, Ba2, Pd1 and Pd2, a coarser mesh of k-points may change the gradient by up to a quarter, or by 0.04 × 10²¹ V/m² where it is small.", "Where the asymmetry is near 1, Vzz's sign and axis say little."]}, "run_times": {"this_property": ["Our DFT code, r²SCAN single point with electric field gradients, 2 runs (11 atoms): 14 s (384 k-points) and 21 s (768 k-points) on 16 vCPUs (AMD EPYC).", "Our DFT code, r²SCAN single point (11 atoms, 384 k-points): 21 s on 16 vCPUs (AMD EPYC).", "Together these used 15 vCPU-minutes."]}}